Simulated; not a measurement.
{"material": "Al(001) on Sr-ended SrHfO₃(101) (orthorhombic perovskite structure)", "family": "metal films on ceramics with which they would react", "design": {"metal": "Al(001)", "substrate": "SrHfO3(101):Sr"}, "interface": "Al(001) on Sr-ended SrHfO₃(101) (orthorhombic perovskite structure)", "metal_structure": "fcc", "model": "A clean film on a clean face, at 0 K. It is strained to a common cell with at least six of its atoms to a layer, and never to a smaller one or a multiple of that, even where the two lattices match, so it usually meets the face at many different sites. The work of adhesion is the work to part them, or twice the metal's surface energy if that is less. The contact angle follows from it by the Young–Dupré equation.", "method": "r²SCAN+rVV10 with PAW at 450 eV, in the DFT code. The learned potential PET-MAD searched for the face's reconstruction and the film's placing, and DFT relaxed the lowest that it found, with the ceramic's lower half held and the film's outer layers rigid. There is no dipole correction. Each material's crystal and surface energy, and an insulator's band edges, were calculated once beforehand, and aren't among this design's timed runs.", "check_against_measurements": {"summary": "This method failed its check. On 45 pairs that would react, changes in the work of adhesion were 1.3 J/m² from those of liquid drops, mostly read at second hand, where 0.45 was allowed and predicting none gives 0.94. Under half of the large changes had the right sign. The drops' works were divided by 0.78, for temperature. A real drop lies on the products of its reaction, while this film lies on the unreacted crystal. The angle was not scored, and the height and any barrier are unchecked.", "properties": {}}, "warnings": ["This face's ending names its highest atoms, or an ionic crystal's highest cation, which needn't make up its whole outer plane."], "work_of_adhesion_J_per_m2": 1.07, "work_to_part_J_per_m2": 1.07, "work_to_part_before_sides_relax_J_per_m2": 1.76, "work_to_part_by_PET_MAD_J_per_m2": 0.95, "given_back_as_sides_relax_J_per_m2": {"film": 0.58, "ceramic": 0.11}, "contact_angle_degrees": 96, "metal_surface_energy_J_per_m2": 1.2, "ceramic_surface_energy_mean_of_both_faces_J_per_m2": 1.5, "first_layer_above_highest_ceramic_atom_angstrom": 2.37, "first_layer_to_nearest_ceramic_atom": {"Al–O": {"least_angstrom": 1.91, "mean_angstrom": 2.93, "film_atoms": 8, "film_atoms_near_the_least": 4, "near_means_within_angstrom": 0.35}, "Al–Hf": {"least_angstrom": 3.97, "mean_angstrom": 4.81, "film_atoms": 8, "film_atoms_near_the_least": 4, "near_means_within_angstrom": 0.35}, "Al–Sr": {"least_angstrom": 3.05, "mean_angstrom": 3.28, "film_atoms": 8, "film_atoms_near_the_least": 4, "near_means_within_angstrom": 0.35}}, "in_the_top_angstrom_of_a_cell_of_the_bare_face": "4 O and 4 Sr", "area_angstrom2": 66.4, "film_principal_strains": [0.0223, 0.0201], "angle_as_laid_between_film_shortest_in_plane_bond_and_face_shortest_repeat_degrees": 44.9, "k_mesh": [3, 3, 1], "electron_barrier_with_HSE06_edges_eV": 1.06, "ceramic_HSE06_gap_on_its_mesh_eV": 5.88, "barrier_range_over_the_middle_atoms_eV": 0.48, "barrier_definition": "The bulk's HSE06 conduction edge, lined up on the electrostatic potential at the slab's middle atoms, less the slab's r²SCAN+rVV10 Fermi level. The range is the span of those atoms' line-ups. That span is between single sites of a thin, relaxed slab, and isn't the mean's error. In 173 test designs the innermost atoms alone moved the mean by at most about 0.25 eV.", "bulk_HSE06_and_r2SCAN_edges_seconds_on_16_CPUs": 79, "crystals": ["SrHfO₃ is indexed in Pnma, with a = 5.781 Å, b = 8.139 Å, c = 5.754 Å, as DFT relaxed it. It started from the Materials Project's entry mp-3378, which PET-MAD relaxed first."], "structure_relaxed_by_PET_MAD": {"cell_angstrom": [[0.0, 8.139, 0.0], [-8.156, 0.0, 0.0], [0.0, 0.0, 30.272]], "elements": ["O", "O", "O", "O", "Hf", "Hf", "Hf", "Hf", "O", "O", "O", "O", "Sr", "Sr", "O", "O", "O", "O", "Sr", "Sr", "O", "O", "O", "O", "Hf", "Hf", "Hf", "Hf", "O", "O", "O", "O", "Sr", "Sr", "O", "O", "O", "O", "Sr", "Sr", "O", "O", "O", "O", "Hf", "Hf", "Hf", "Hf", "O", "O", "O", "O", "Sr", "Sr", "O", "O", "O", "O", "Sr", "Sr", "Al", "Al", "Al", "Al", "Al", "Al", "Al", "Al", "Al", "Al", "Al", "Al", "Al", "Al", "Al", "Al", "Al", "Al", "Al", "Al", "Al", "Al", "Al", "Al", "Al", "Al", "Al", "Al", "Al", "Al", "Al", "Al"], "positions_angstrom": [[-6.122, 2.038, 5.5], [-4.033, 4.129, 5.71], [-4.033, 8.087, 5.711], [-1.865, 6.107, 5.634], [-6.05, 0.064, 5.914], [-2.015, 8.111, 5.94], [-2.015, 4.103, 5.939], [-6.05, 4.012, 5.914], [-2.011, 2.037, 6.118], [-8.111, 0.047, 6.132], [-8.111, 4.029, 6.132], [-6.13, 6.108, 6.062], [-4.105, 6.106, 7.646], [-8.143, 6.106, 7.68], [-5.843, 3.756, 7.849], [-5.844, 0.319, 7.849], [-2.254, 7.852, 7.866], [-2.255, 4.36, 7.866], [-8.049, 2.038, 7.774], [-3.907, 2.037, 7.86], [-1.764, 2.035, 9.518], [-8.105, 4.385, 9.659], [-8.106, 7.824, 9.66], [-5.722, 6.105, 9.631], [-1.977, 0.008, 9.923], [-6.075, 0.005, 9.916], [-6.074, 4.066, 9.916], [-1.978, 4.063, 9.923], [-6.416, 2.035, 10.115], [-4.029, 0.302, 10.154], [-4.029, 3.768, 10.154], [-2.215, 6.104, 10.237], [-0.031, 6.105, 11.773], [-4.132, 6.106, 11.827], [-1.748, 3.752, 11.974], [-1.749, 0.32, 11.973], [-6.27, 7.84, 11.977], [-6.27, 4.366, 11.977], [-3.943, 2.037, 11.964], [-8.034, 2.038, 11.995], [-5.909, 2.034, 13.754], [-4.002, 4.227, 13.84], [-4.005, 7.981, 13.842], [-1.764, 6.106, 13.757], [-6.057, 8.117, 14.006], [-6.054, 4.09, 14.007], [-1.964, 0.002, 13.998], [-1.962, 4.069, 14.0], [-2.101, 2.036, 14.296], [-8.082, 0.14, 14.223], [-8.08, 3.924, 14.224], [-6.139, 6.104, 14.363], [-4.015, 6.102, 15.826], [-0.044, 6.103, 15.821], [-5.892, 3.808, 16.122], [-5.904, 0.268, 16.126], [-2.101, 7.877, 16.113], [-2.088, 4.352, 16.115], [-8.024, 2.031, 15.867], [-4.053, 2.028, 15.852], [-2.023, 4.209, 17.991], [-0.052, 2.157, 18.928], [-5.966, 3.957, 17.996], [-3.9, 2.074, 18.926], [-2.049, -0.113, 17.988], [0.104, 6.217, 18.909], [-5.982, 0.103, 17.998], [-4.156, 6.14, 18.917], [-2.016, 6.188, 20.72], [0.033, 4.176, 20.782], [-6.095, 6.185, 20.822], [-4.039, 4.136, 20.78], [-1.993, 2.115, 20.842], [0.04, 0.098, 20.775], [-6.07, 2.117, 20.714], [-4.049, 0.064, 20.777], [-2.002, 4.156, 22.778], [0.037, 2.121, 22.778], [-6.08, 4.156, 22.778], [-4.041, 2.121, 22.778], [-2.002, 0.086, 22.778], [0.037, 6.19, 22.778], [-6.08, 0.086, 22.778], [-4.041, 6.19, 22.778], [-2.002, 6.19, 24.772], [0.037, 4.156, 24.772], [-6.08, 6.19, 24.772], [-4.041, 4.156, 24.772], [-2.002, 2.121, 24.772], [0.037, 0.086, 24.772], [-6.08, 2.121, 24.772], [-4.041, 0.086, 24.772]]}, "structure_relaxed_by_DFT": {"cell_angstrom": [[0.0, 8.139, 0.0], [-8.156, 0.0, 0.0], [0.0, 0.0, 30.272]], "elements": ["O", "O", "O", "O", "Hf", "Hf", "Hf", "Hf", "O", "O", "O", "O", "Sr", "Sr", "O", "O", "O", "O", "Sr", "Sr", "O", "O", "O", "O", "Hf", "Hf", "Hf", "Hf", "O", "O", "O", "O", "Sr", "Sr", "O", "O", "O", "O", "Sr", "Sr", "O", "O", "O", "O", "Hf", "Hf", "Hf", "Hf", "O", "O", "O", "O", "Sr", "Sr", "O", "O", "O", "O", "Sr", "Sr", "Al", "Al", "Al", "Al", "Al", "Al", "Al", "Al", "Al", "Al", "Al", "Al", "Al", "Al", "Al", "Al", "Al", "Al", "Al", "Al", "Al", "Al", "Al", "Al", "Al", "Al", "Al", "Al", "Al", "Al", "Al", "Al"], "positions_angstrom": [[-6.122, 2.038, 5.5], [-4.033, 4.129, 5.71], [-4.033, 8.087, 5.711], [-1.865, 6.107, 5.634], [-6.05, 0.064, 5.914], [-2.015, 8.111, 5.94], [-2.015, 4.103, 5.939], [-6.05, 4.012, 5.914], [-2.011, 2.037, 6.118], [-8.111, 0.047, 6.132], [-8.111, 4.029, 6.132], [-6.13, 6.108, 6.062], [-4.105, 6.106, 7.646], [-8.143, 6.106, 7.68], [-5.843, 3.756, 7.849], [-5.844, 0.319, 7.849], [-2.254, 7.852, 7.866], [-2.255, 4.36, 7.866], [-8.049, 2.038, 7.774], [-3.907, 2.037, 7.86], [-1.764, 2.035, 9.518], [-8.105, 4.385, 9.659], [-8.106, 7.824, 9.66], [-5.722, 6.105, 9.631], [-1.977, 0.008, 9.923], [-6.075, 0.005, 9.916], [-6.074, 4.066, 9.916], [-1.978, 4.063, 9.923], [-6.416, 2.035, 10.115], [-4.029, 0.302, 10.154], [-4.029, 3.768, 10.154], [-2.215, 6.104, 10.237], [-0.024, 6.106, 11.798], [-4.145, 6.107, 11.844], [-1.751, 3.752, 11.942], [-1.75, 0.32, 11.942], [-6.283, 7.839, 11.944], [-6.282, 4.374, 11.943], [-3.929, 2.036, 11.984], [-8.04, 2.036, 12.022], [-5.899, 2.037, 13.698], [-4.023, 4.25, 13.787], [-4.023, 7.961, 13.782], [-1.77, 6.106, 13.706], [-6.07, 8.13, 14.004], [-6.071, 4.084, 14.003], [-1.986, -0.001, 13.992], [-1.986, 4.075, 13.992], [-2.178, 2.037, 14.214], [-8.099, 0.19, 14.157], [-8.099, 3.882, 14.156], [-6.2, 6.107, 14.29], [-4.056, 6.108, 15.822], [-0.072, 6.105, 15.822], [-5.915, 3.82, 16.069], [-5.913, 0.266, 16.068], [-2.111, 7.879, 16.057], [-2.108, 4.342, 16.058], [-8.052, 2.035, 15.878], [-4.061, 2.042, 15.861], [-2.051, 4.204, 17.968], [-0.011, 2.113, 18.925], [-6.012, 4.0, 17.97], [-3.931, 2.088, 18.923], [-2.055, -0.1, 17.964], [0.108, 6.176, 18.893], [-6.005, 0.11, 17.974], [-4.121, 6.152, 18.906], [-1.998, 6.182, 20.704], [0.045, 4.152, 20.753], [-6.081, 6.184, 20.784], [-4.034, 4.145, 20.753], [-1.989, 2.113, 20.795], [0.045, 0.074, 20.75], [-6.063, 2.112, 20.709], [-4.034, 0.066, 20.75], [-1.995, 4.149, 22.701], [0.044, 2.114, 22.701], [-6.073, 4.149, 22.701], [-4.034, 2.114, 22.701], [-1.995, 0.079, 22.701], [0.044, 6.183, 22.701], [-6.073, 0.079, 22.701], [-4.034, 6.183, 22.701], [-1.995, 6.183, 24.696], [0.044, 4.149, 24.696], [-6.073, 6.183, 24.696], [-4.034, 4.149, 24.696], [-1.995, 2.114, 24.696], [0.044, 0.079, 24.696], [-6.073, 2.114, 24.696], [-4.034, 0.079, 24.696]]}, "notes_on_the_results": {"warnings": ["By PET-MAD's energies of known phases, these two would react, by 0.11 eV an atom. This is their contact before any new phase has grown."]}, "run_times": ["search of a film's placings with PET-MAD (92 atoms): 71 s on 16 vCPUs (AMD EPYC).", "r²SCAN+rVV10 relaxation of a slab, 5 runs (32 to 92 atoms): 37 to 272 s each on 16 vCPUs (Intel Xeon).", "r²SCAN+rVV10 levels of a slab (92 atoms): 90 s on 16 vCPUs (Intel Xeon)."]}